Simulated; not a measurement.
{"reaction": "SnH3(NCO) → SnH2 + HNCO", "what": "Reductive elimination of H–NCO from trihydrido(isocyanato)tin, in the gas", "ligands": {"NCO": "isocyanato"}, "about": "Each species is calculated as one uncharged molecule in vacuum, in its lowest form found, whatever its form in a real solid, liquid or vapour. Molecules are chosen to fill series, and some have never been made.", "series": ["Reductive elimination of H–NCO from MH3(NCO), in the gas", "Reductive elimination of H–X from SnH3X, in the gas"], "method": {"program": "The DFT code, in Gaussian basis sets, with all electrons and scalar relativity (X2C).", "structures": "Shapes, conformers and spins were searched with the learned potential OrbMol-v2. The lowest few of each spin were then relaxed in PBE0-D3(BJ), which also gave the harmonic vibrations. That used x2c-TZVPPall on C and H, and the energies' basis on other atoms.", "energies": "Single points on those structures, each with a search for lower electronic states, in x2c-TZVPPall (quadruple zeta from K on) with added diffuse functions, and with no counterpoise correction. Open shells are unrestricted, and so is a singlet where that lowers it. Each species has the spin that is lowest in ωB97M-V, which is the main method. ωB97M(2) is a double hybrid.", "CCSD(T)": "On restricted Hartree–Fock orbitals, in x2c-TZVPPall, plus MP2's change on going to x2c-QZVPPall with added diffuse functions. Hf to Hg instead have cc-pwCVTZ-PP and cc-pwCVQZ-PP, with core potentials. The valence is correlated, with any shells just under it, and the rest is frozen. It isn't extrapolated to a complete basis.", "thermal_terms": "An ideal gas at 1 bar, of rigid rotors with PBE0-D3(BJ)'s unscaled harmonic vibrations. The entropy of modes under about 100 cm⁻¹ is damped by Grimme's formula. Only one conformer counts, so entropies and free energies of floppy molecules are rough. All the methods share these terms, and the spin–orbit shift.", "charges_and_bond_orders": "Intrinsic charges and spin populations come from the DFT code's own form of intrinsic atomic orbitals, and bond orders are Wiberg–Mayer indices in similar orbitals.", "spin_orbit_coupling": "Its shift is that of self-consistent two-component PBE0, in a triple-zeta basis with spin–orbit core potentials on heavy atoms. A light degenerate radical has its first-order lowering instead, and a free F, Cl or Br atom has its hydride's shift plus that lowering (an atom's from the DFT code's built-in PBE atom)."}, "check_against_measurements": "This reaction counts as unchecked, as the check had too few cases like it. On 16 measured enthalpies of reductive elimination (of H2, CH4, SiH4 or a halogen, mostly from groups 13 and 14), ωB97M-V is off by a mean of 11 kJ/mol (3.7%), and passes the marks that were set beforehand.", "check_of_the_search": "Of 139 random reactions that were searched again, with 2.5 times the effort and other random starts, 0 of 263 species and 2 of 32 saddles came out over 4 kJ/mol lower. The largest fall in a barrier was 41 kJ/mol (13%). The reaction enthalpies moved by a mean of 0.1 kJ/mol (0.04%). That leaves out 1 whose repeat hadn't ended.", "products_less_reactants": {"enthalpy_at_298_K_kJ_per_mol": {"ωB97M-V": 119.9, "PBE0-D3(BJ)": 121.2, "r²SCAN-D4": 126.4, "ωB97M(2)": 125.9, "CCSD(T)": 117.9}, "agreement": "The 5 values agree on its sign. They span 9 kJ/mol, or 7% of ωB97M-V's.", "its_parts_kJ_per_mol": {"ωB97M-V electronic energy": 123.7, "spin–orbit shift": -1.3, "PBE0-D3(BJ) zero-point energy": -5.8, "heating to 298 K": 3.3}, "PBE0-D3(BJ)_entropy_at_298_K_J_per_mol_K": 138, "ωB97M-V_Gibbs_energy_at_1_bar_kJ_per_mol": {"298 K": 79, "500 K": 50, "700 K": 21}, "D3(BJ)_dispersion's_part_of_PBE0's_value_kJ_per_mol": 5.5}, "barrier": {"path": "One step, in the reactant's spin, in which a hydrogen moves from the centre to the ligand, which leaves. No other mechanism was searched, and one may be faster.", "search": "It's the lowest found in 16 tries with the learned potential OrbMol-v2, refined in PBE0-D3(BJ). It was followed downhill to both sides in PBE0-D3(BJ) too.", "check_against_measurements": "This reaction counts as unchecked, as the check had too few cases like it. A check on 9 measured activation energies (of β-hydride elimination from alkyls of B, Al and Ga, and of the decay of SiH4, Si2H6 and GeH4) missed its marks, as only 5 gave a saddle in PBE0. With ωB97M-V added for such saddles, 9 of the same cases give one, and ωB97M-V is off by a mean of 10 kJ/mol (6.3%), and most on Si2H6, whose saddle lies under its products. Its changes between like molecules are 83% off, and too few are clear for a verdict.", "from_the_separate_reactants_to_the_saddle_without_tunnelling": {"enthalpy_at_298_K_kJ_per_mol": {"ωB97M-V": 221.1, "PBE0-D3(BJ)": 202.2, "r²SCAN-D4": 191.7, "ωB97M(2)": 223.5, "CCSD(T)": 216.1}, "agreement": "The 5 values agree on its sign. They span 32 kJ/mol, or 14% of ωB97M-V's.", "its_parts_kJ_per_mol": {"ωB97M-V electronic energy": 229.7, "spin–orbit shift": -0.4, "PBE0-D3(BJ) zero-point energy": -7.7, "heating to 298 K": -0.5}, "PBE0-D3(BJ)_entropy_at_298_K_J_per_mol_K": 0, "ωB97M-V_Gibbs_energy_at_1_bar_kJ_per_mol": {"298 K": 221, "500 K": 221, "700 K": 220}, "D3(BJ)_dispersion's_part_of_PBE0's_value_kJ_per_mol": -0.2}, "saddle_in_PBE0-D3(BJ)": {"imaginary_wavenumber_cm⁻¹": 1322, "breaking": [{"bond": "Sn–H", "length_Å": 1.791, "order": 0.66}, {"bond": "Sn–N", "length_Å": 2.274, "order": 0.55}], "forming": [{"bond": "N–H", "length_Å": 1.462, "order": 0.27}], "moving_hydrogen's_intrinsic_charge_e": 0.15, "centre's_intrinsic_charge_e": 0.55, "atoms_Å": "Sn 0.000 0.000 0.000; H 1.572 0.541 -0.436; H -0.494 -1.066 -1.259; H -1.148 1.112 0.808; O -3.422 2.246 -1.203; C -2.334 2.048 -0.833; N -1.199 1.883 -0.433"}}, "rates": {"method": "Transition-state theory for this one path, with no tunnelling or recrossing. It's capped where the step or its reverse would outrun the collisions of hard spheres 5 Å across. It's the forward rate alone, in the high-pressure limit, so a small molecule at a reactor's pressure can be far slower, and a surface far faster. The rates aren't checked against measurements, and an error of 10 kJ/mol changes one 8-fold at 300 °C. The methods share their entropies, whose error can be tenfold too, and isn't in the spread.", "200 °C": {"log10_of_the_rate_per_s": {"ωB97M-V": -11.4, "PBE0-D3(BJ)": -9.3, "r²SCAN-D4": -8.1, "ωB97M(2)": -11.6, "CCSD(T)": -10.8}, "spread_across_methods_in_powers_of_ten": 3.5, "in_ωB97M-V": {"set_by": "the saddle", "ΔH_kJ_per_mol": 221, "log10_of_the_prefactor_of_exp(−ΔH/RT)_per_s": 13.0}}, "300 °C": {"log10_of_the_rate_per_s": {"ωB97M-V": -7.0, "PBE0-D3(BJ)": -5.3, "r²SCAN-D4": -4.3, "ωB97M(2)": -7.2, "CCSD(T)": -6.6}, "spread_across_methods_in_powers_of_ten": 2.9, "in_ωB97M-V": {"set_by": "the saddle", "ΔH_kJ_per_mol": 220, "log10_of_the_prefactor_of_exp(−ΔH/RT)_per_s": 13.0}}, "400 °C": {"log10_of_the_rate_per_s": {"ωB97M-V": -3.9, "PBE0-D3(BJ)": -2.5, "r²SCAN-D4": -1.7, "ωB97M(2)": -4.1, "CCSD(T)": -3.6}, "spread_across_methods_in_powers_of_ten": 2.5, "in_ωB97M-V": {"set_by": "the saddle", "ΔH_kJ_per_mol": 220, "log10_of_the_prefactor_of_exp(−ΔH/RT)_per_s": 13.1}}}, "species": [{"species": "SnH3(NCO)", "name": "trihydrido(isocyanato)tin", "formula": "CH3NOSn", "spin": "singlet", "starts_relaxed": {"by the learned potential": 24, "by DFT, until clearly higher": 4}, "in_PBE0-D3(BJ)": {"bonds_to_the_centre": [{"ligand": "H", "count": 3, "distances_Å": {"Sn–H": 1.7}, "bond_order": 0.94, "relaxed_force_constant_N_per_m": 226, "ligand's_intrinsic_charge_e": -0.13}, {"ligand": "NCO", "count": 1, "distances_Å": {"Sn–N": 2.025}, "bond_order": 0.72, "relaxed_force_constant_N_per_m": 255, "ligand's_intrinsic_charge_e": -0.5}], "angles_degrees": {"H–Sn–H": [113], "H–Sn–N": [105, 107]}, "centre's_charge_e": {"intrinsic": 0.91, "Bader": 1.66}, "dipole_moment_D": 3.59, "highest_filled_level_eV": -8.23, "orbital_gap_eV": 7.43, "zero_point_energy_kJ_per_mol": 87.8, "entropy_at_298_K_J_per_mol_K": 330, "strongest_harmonic_infrared_bands_[cm⁻¹,km/mol]": [[436, 82], [702, 311], [1963, 95], [1979, 256], [2352, 1436]], "atoms_Å": "Sn 0.000 0.000 0.000; H 1.544 0.436 -0.561; H -0.590 -1.427 -0.718; H -0.107 -0.013 1.697; O -3.207 1.904 -1.809; C -2.226 1.674 -1.216; N -1.212 1.509 -0.596"}}, {"species": "SnH2", "name": "tin dihydride", "formula": "H2Sn", "spin": "singlet", "spins_tried": ["singlet", "triplet"], "starts_relaxed": {"by the learned potential": 18, "by DFT, until clearly higher": 6}, "in_PBE0-D3(BJ)": {"bonds_to_the_centre": [{"ligand": "H", "count": 2, "distances_Å": {"Sn–H": 1.774}, "bond_order": 0.97, "relaxed_force_constant_N_per_m": 176, "ligand's_intrinsic_charge_e": -0.16}], "angles_degrees": {"H–Sn–H": [91]}, "centre's_charge_e": {"intrinsic": 0.32, "Bader": 0.84}, "dipole_moment_D": 0.67, "highest_filled_level_eV": -6.62, "orbital_gap_eV": 3.63, "zero_point_energy_kJ_per_mol": 25.4, "entropy_at_298_K_J_per_mol_K": 230, "strongest_harmonic_infrared_bands_[cm⁻¹,km/mol]": [[786, 76], [1730, 846]], "atoms_Å": "Sn 0.000 0.000 0.000; H 1.169 0.105 -1.330; H 1.075 -1.102 0.882"}}, {"species": "HNCO", "name": "isocyanic acid", "formula": "CHNO", "smiles": "N=C=O", "spin": "singlet"}], "run_times": ["search over shapes, conformers and spins, with the learned potential OrbMol-v2, 3 runs (3 to 7 atoms): 14 to 57 s each on 4 vCPUs (AMD EPYC).", "PBE0-D3(BJ) relaxations and vibrations, in the DFT code, 3 runs (3 to 7 atoms): 28 to 235 s each on 4 vCPUs (AMD EPYC).", "single points in four functionals, with PBE0's charges and bond orders, in the DFT code, 4 runs (3 to 7 atoms): 16 to 67 s each on 4 vCPUs (AMD EPYC).", "PBE0 single points without and with spin–orbit coupling, in the DFT code, 4 runs (3 to 7 atoms): 4 to 8 s each on 4 vCPUs (AMD EPYC).", "CCSD(T) in a triple-zeta basis, and MP2 in a quadruple-zeta one, in the DFT code, 2 runs (7 atoms): 28 to 36 s each on 8 vCPUs (AMD EPYC).", "CCSD(T) in a triple-zeta basis, and MP2 in a quadruple-zeta one, in the DFT code, 2 runs (3 to 4 atoms): 6 to 8 s each on 4 vCPUs (AMD EPYC).", "search for the saddle point, with the learned potential OrbMol-v2 (7 atoms): 99 s on 4 vCPUs (AMD EPYC).", "PBE0-D3(BJ) saddle search and vibrations, in the DFT code (7 atoms): 253 s on 4 vCPUs (AMD EPYC)."]}